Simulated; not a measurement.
{"formula": "C2H6Ag2N12", "space_group": "C2/c", "property": "Seebeck coefficient against doping and temperature", "of": {"carriers": "holes"}, "method": {"name": "Boltzmann equation at a constant relaxation time, on r²SCAN's bands with spin–orbit coupling and without rVV10", "program": "The DFT code and BoltzTraP2 26.3.1", "known_error": "In our tests on 18 doped crystals with gaps under 1 eV in r²SCAN, it missed 76 measured coefficients by 24 μV/K in the median, and nine in ten by under 100. Our checks add no k-points between the lines that a note describes, so a value can occasionally be off by several times what they show, above all where many bands cross near an edge, as in a supercell."}, "notes": ["Each mass is that of one parabolic band with as many holes and the same conductivity or Seebeck coefficient. Those are of the holes alone, and count the undoped crystal's own among them.", "The values without an axis are for grains of all orientations side by side. In so low a symmetry the axes are the conductivity's principal ones, which are found anew at each doping and temperature.", "While one sign of carrier conducts, the coefficient depends on how the relaxation time changes with energy, and not on its length. The second set of values has scattering in proportion to the density of states, which in doped crystals missed measurements by more, nearly always falling short, and sometimes had the wrong sign.", "The highest power factor is sought among the dopings of 10¹⁷ to 10²¹ per cm³ that give the coefficient the carriers' own sign, and leave the Fermi level within 0.5 eV of the gap.", "Doping only moves the Fermi level in the static crystal's bands, which is crude at 10²¹ per cm³. Phonon drag and polarons are left out, and whether the crystal can be so doped or so heated isn't calculated."], "caution": "Some of these results are doubtful; see the notes after them.", "values": {"net_doping_per_cm3": [1e+18, 1e+19, 1e+20, 1e+21], "seebeck_coefficient_microvolt_per_K": {"300 K": [571, 374, 185, 46], "600 K": [632, 456, 261, 92], "900 K": [446, 451, 306, 123]}, "seebeck_coefficient_with_scattering_by_density_of_states_microvolt_per_K": {"300 K": [520, 323, 138, 23], "600 K": [594, 406, 212, 56], "900 K": [465, 424, 259, 83]}, "seebeck_coefficient_by_axis_microvolt_per_K": {"best conducting": {"300 K": [572, 375, null, null], "600 K": [null, null, null, null], "900 K": [null, null, null, null]}, "second": {"300 K": [562, 365, 174, 63], "600 K": [622, 432, 236, 109], "900 K": [338, 424, 326, 140]}, "third": {"300 K": [580, 383, 197, 17], "600 K": [623, 477, 283, 56], "900 K": [493, 446, 276, 93]}}, "conductivity_over_relaxation_time_1e18_per_ohm_m_s": {"300 K": [0.015, 0.15, 1.4, 9.4], "600 K": [0.013, 0.12, 1.2, 8.7], "900 K": [0.079, 0.14, 0.96, 7.7]}, "conductivity_over_relaxation_time_by_axis_1e18_per_ohm_m_s": {"best conducting": {"300 K": [0.022, 0.22, null, null], "600 K": [null, null, null, null], "900 K": [null, null, null, null]}, "second": {"300 K": [0.013, 0.13, 1.2, 7.8], "600 K": [0.01, 0.094, 0.89, 7.4], "900 K": [0.069, 0.11, 0.75, 6.7]}, "third": {"300 K": [0.009, 0.09, 0.88, 5.9], "600 K": [0.0093, 0.083, 0.82, 5.1], "900 K": [0.052, 0.093, 0.66, 4.3]}}, "undoped_seebeck_coefficient_microvolt_per_K": {"600 K": 602, "900 K": 441}, "undoped_seebeck_coefficient_with_scattering_by_density_of_states_microvolt_per_K": {"600 K": 677, "900 K": 468}, "undoped_seebeck_coefficient_by_axis_microvolt_per_K": {"best conducting": {"600 K": null, "900 K": null}, "second": {"600 K": 387, "900 K": 319}, "third": {"600 K": 716, "900 K": 498}}, "undoped_conductivity_over_relaxation_time_1e18_per_ohm_m_s": {"600 K": 0.0044, "900 K": 0.075}, "undoped_conductivity_over_relaxation_time_by_axis_1e18_per_ohm_m_s": {"best conducting": {"600 K": null, "900 K": null}, "second": {"600 K": 0.0036, "900 K": 0.066}, "third": {"600 K": 0.0032, "900 K": 0.048}}, "undoped_carriers_of_each_sign_per_cm3": {"600 K": 3.3e+17, "900 K": 7e+18}, "fermi_level_below_the_valence_band_top_eV": {"300 K": [-0.11, -0.05, 0.02, 0.16], "600 K": [-0.27, -0.16, -0.03, 0.15], "900 K": [-0.31, -0.26, -0.1, 0.12]}, "conductivity_mass_in_electron_masses": {"300 K": [1.9, 1.9, 2.0, 3.0], "600 K": [2.4, 2.4, 2.4, 3.2], "900 K": [2.9, 2.9, 2.9, 3.6]}, "seebeck_mass_in_electron_masses": {"300 K": [1.8, 1.8, 1.8, 1.6], "600 K": [1.7, 1.7, 1.7, 1.6], "900 K": [1.7, 1.7, 1.7, 1.6]}, "highest_power_factor_over_relaxation_time_1e10_W_per_m_K2_s": {"300 K": 5.0, "600 K": 9.7, "900 K": 13}, "doping_at_that_power_factor_per_cm3": {"300 K": 1e+20, "600 K": 3e+20, "900 K": 5e+20}, "seebeck_coefficient_at_that_power_factor_microvolt_per_K": {"300 K": 156, "600 K": 169, "900 K": 178}, "gap_of_these_bands_eV": 0.79}, "structure": {"cell": {"a": 18.107, "b": 3.418, "c": 14.338, "beta": 91.15}, "sites": [["Ag", "8f", 0.1671, 0.0783, 0.3429], ["C", "8f", 0.1783, 0.4224, 0.5662], ["N", "8f", 0.0555, 0.1443, 0.8781], ["N", "8f", 0.0904, 0.4069, 0.1516], ["N", "8f", 0.1047, 0.4598, 0.567], ["N", "8f", 0.1534, 0.3577, 0.1991], ["N", "8f", 0.2097, 0.4609, 0.1471], ["N", "8f", 0.2166, 0.3003, 0.4899], ["H", "8f", 0.0139, 0.0561, 0.3804], ["H", "8f", 0.0376, 0.3469, 0.831], ["H", "8f", 0.0581, 0.28, 0.9414]], "relaxed_in": "r²SCAN+rVV10", "starting_structure": "a measured one from the Crystallography Open Database"}, "ground_state": {"method": "r²SCAN+rVV10", "program": "dft", "energy_above_hull_meV_per_atom": 296, "magnetic_order": "none"}, "notes_on_the_results": {"notes": ["The undoped crystal's own electrons and holes change the coefficient by 10 μV/K or more up to 10¹⁸ per cm³ at 600 K and up to 10¹⁹ at 900 K, and the second set's often at heavier doping and lower temperature too. Those values hang on the gap, and on giving electrons and holes the same relaxation time. r²SCAN usually makes a gap too narrow. HSE06 gives these bands a gap of 1.70 eV.", "The bands have a gap of 0.79 eV, against a gap of 0.79 eV without spin–orbit coupling.", "The sums count the calculated bands' states within 1.2 eV of the band edges, with BoltzTraP2's limit on the Fermi function's argument (fd._FD_XMAX) set to 60. For the second set, our script finds the mean squared velocity at each energy in bins of 0.005 meV, on up to eight randomly shifted k-meshes.", "BoltzTraP2 interpolated the bands from 219 k-points that symmetry leaves distinct, and misses further points near the edges by about 1 meV. The crystal's lattice planes lie up to 14.3 Å apart, so each k-point near a band edge was put on a line of 12 across the zone, at right angles to those planes. As a check, the sums were repeated with lines of half as many, and with a Fourier series that is smoother from one line to the next, each time with other random shifts. That changes the given tables of Seebeck coefficients and conductivities by 5% or less, with a coefficient's size taken as at least 86 μV/K and at most 500. Any that it changes by over 5%, or doesn't give, is null, as is an axis's coefficient wherever its conductivity is. So is any mass or power factor that rests on one, or itself changes by over 10%, or whose best doping isn't settled.", "The undoped values hang on the gap, and the coefficient above all on the assumption that electrons and holes have the same relaxation time. At 300 K so few carriers cross the gap that they aren't given.", "The remaining notes are on the crystal's structure and ground state.", "Its volume ends 8% smaller than in the measured structure from which it began. The calculation leaves out thermal and zero-point expansion.", "At its size, the gap in r²SCAN+rVV10 is typically 20 to 40% too narrow, by our tests, and can be under half the real one."]}, "run_times": {"this_property": ["r²SCAN single point (44 atoms, 20 k-points): 24 s on 4 vCPUs (AMD EPYC).", "r²SCAN single point (44 atoms, 135 k-points): 16 s on 16 vCPUs (AMD EPYC).", "r²SCAN single point with band energies, 2 runs (44 atoms, 81 k-points): 12 s (bands at 13 k-points) and 25 s (bands at 113 k-points) on 16 vCPUs (AMD EPYC).", "r²SCAN+SOC single point with band energies, 2 runs (44 atoms, 40 k-points): 70 s (bands at 40 k-points) and 89 s (bands at 63 k-points) on 16 vCPUs (Intel Xeon).", "r²SCAN+SOC single point with band energies (44 atoms, 40 k-points, bands at 162 k-points): 5.7 min on 16 vCPUs (Intel Xeon).", "BoltzTraP2, band interpolation and Boltzmann transport, 3 runs (44 atoms, 6 bands): from 6 s to 7 s (both of those: 219 irreducible k-points) on 4 vCPUs (AMD EPYC), summing to 19 s.", "Together these used 2.5 vCPU-hours."]}}